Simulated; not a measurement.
{"material": "amorphous SiO₂/largely crystalline HfO₂ with an oxide layer of 75% V and 25% Ge", "family": "dipole layers between amorphous silica and largely crystalline hafnia", "design": {"dopant": "Ge", "codopant": "V", "share": 75}, "added_cations_1e14_per_cm2": {"Ge": 1.81, "V": 5.44}, "method": "Learned potentials made this structure. NEP89 quenched the two films, and PET-MAD relaxed them, and then, with every mass set to 25 u, melted the middle of the stack at 5000 K, held it at 3200 K for 4.5 ps, cooled it to 1400 K in 9 ps and then to 100 K, and relaxed it. r²SCAN at 500 eV (PAW, Γ point, dipole correction) then relaxed it for up to 12 steps, towards 0.12 eV/Å. Atoms tagged 0 stayed where the potentials put them, and those tagged 2 moved as one body. The undoped stacks' and crystalline oxides' values were calculated beforehand in the DFT code, with the same PAW files. A threshold shift is the vacuum step of a blank, which is the same stack with a layer of HfO₂, less this stack's.", "check_against_measurements": "This method missed its check: for six elements, differences between mean shifts were 0.32 V off, where 0.25 was allowed and predicting no change gives 0.44. That supports a large change's direction, and not its size. The other quantities are unchecked. No measured shift was compared for Ge. No measured shift was compared for V.", "limits": "There is no silicon channel, gate metal or fixed charge, and the layer was put at the interface by hand. The potentials have no explicit long-range electrostatics. PET-MAD's energies favour large dipoles more than r²SCAN's do, so it probably exaggerates differences between layers. The slab's free faces can set its gap. The melt's height is fixed by an assumed volume for each oxide, which the added thickness mostly repeats.", "note": "This is one small glass. Its step scatters from glass to glass by 0.6 to 1.2 V, depending on the layer, so only the mean of many is a prediction. A state's shares are as the DFT code divides it among the atoms, and another division would give other shares.", "zero_of_the_shifts": "The blank only adds HfO₂ to HfO₂, which should shift nothing, yet its vacuum step lies 0.26 ± 0.05 V from that of the stack with no layer, for an unknown cause. So the zero of these shifts is unsure by about that much, and those from the blank were mostly more negative than the measured ones.", "threshold_shift_of_all_cells_V": {"mean": -0.283, "standard_error": 0.065, "cells": 126, "mean_from_the_stack_with_no_layer": -0.012}, "r2SCAN": {"vacuum_step_hafnia_less_silica_eV": -1.347, "slab_gap_eV": 1.656, "highest_filled_state_shares": {"O": 0.94, "Si": 0.0, "Hf": 0.05, "V": 0.01, "Ge": 0.0}, "lowest_empty_state_shares": {"O": 0.26, "Si": 0.01, "Hf": 0.0, "V": 0.73, "Ge": 0.0}, "threshold_shift_V": -0.237, "largest_force_left_eV_per_angstrom": 0.078, "dopants": {"Ge": {"effective_coordination_number": 3.97, "oxygen_bond_angstrom": 1.747, "share_of_its_oxygens_on_Si": 0.25, "share_of_its_oxygens_on_Hf": 0.75}, "V": {"effective_coordination_number": 3.92, "oxygen_bond_angstrom": 1.731, "share_of_its_oxygens_on_Si": 0.3, "share_of_its_oxygens_on_Hf": 0.52}}, "Si_O_Si_bridges": 43, "oxygens_on_one_Si": 10, "O_O_bonds": 0}, "structure_from_the_learned_potentials": {"cell_angstrom": [10.5, 10.5, 30.0], "elements": "O O Si O O O O Si O O O Si O O O Si O Si Si O O O O O O O Si O Si Si O O O Si O O Si O Si O Si O O O O Si O O Si O Si O O O O Si O O Si O O Si Si O O Si Si O Si Si O O O Hf O Hf O Hf Hf Hf Hf Hf O O O O O Hf O O O O O O O Hf O Hf O Hf O Hf O O Hf O Hf O Hf O O O Hf O O O O Hf O O O O O Hf O Hf Hf O O O Hf O Hf O O O O Hf O Hf O O O O O O V O O O O O O Ge O V O O O O O V O Ge O O O O V V V", "tags": "011101100111100111110100110110010101000001100110000011000111101100001101111222121222221211121211222122211122121111222122121211211211111122222121111111111111111111111111111", "positions_angstrom": [[8.967, 6.445, 8.42], [9.37, 2.145, 14.73], [1.11, 3.261, 12.065], [5.178, 6.632, 10.04], [9.405, 0.626, 8.306], [9.394, 8.43, 12.067], [9.069, 5.006, 10.531], [9.169, 3.607, 6.551], [5.308, 5.463, 5.593], [5.238, 3.602, 13.111], [6.849, 9.542, 12.446], [8.023, 9.107, 11.472], [2.643, 0.219, 16.95], [7.286, 8.563, 8.184], [1.901, 3.538, 7.833], [0.012, 1.291, 13.973], [8.51, 10.436, 10.67], [1.983, 4.32, 9.229], [9.761, 10.291, 9.628], [2.763, 9.393, 9.829], [4.008, 9.13, 7.673], [3.498, 4.842, 9.356], [6.119, 5.39, 8.025], [0.86, 5.498, 9.094], [3.125, 0.846, 11.376], [6.877, 1.932, 14.197], [3.455, 10.267, 8.668], [7.758, 3.399, 12.182], [2.024, 10.199, 11.015], [6.698, 5.622, 6.473], [3.082, 10.198, 5.511], [0.632, 0.235, 10.35], [2.336, 0.606, 7.845], [7.919, 1.888, 15.448], [7.866, 4.524, 6.126], [0.525, 1.803, 12.533], [9.377, 0.523, 6.679], [7.292, 7.122, 6.118], [1.704, 3.716, 6.231], [3.676, 7.601, 5.378], [1.979, 0.696, 6.25], [1.683, 9.242, 12.274], [0.338, 7.487, 14.025], [3.804, 6.419, 7.557], [4.608, 0.813, 9.191], [3.94, 3.964, 12.211], [5.865, 1.466, 11.666], [8.884, 2.026, 6.227], [8.414, 7.812, 9.095], [9.402, 3.874, 8.136], [4.685, 5.792, 8.748], [0.396, 0.261, 6.102], [1.429, 3.395, 10.467], [2.5, 3.554, 12.834], [2.661, 4.949, 5.668], [9.754, 5.168, 9.041], [0.123, 4.007, 5.869], [10.4, 4.223, 12.537], [6.458, 2.573, 12.768], [3.87, 5.564, 12.002], [7.639, 7.841, 10.516], [7.172, 8.71, 6.55], [8.881, 4.595, 12.1], [4.184, 3.091, 10.838], [8.358, 9.813, 6.181], [4.127, 9.036, 6.056], [3.829, 6.07, 5.974], [2.122, 2.226, 5.674], [4.895, 6.758, 11.635], [4.492, 1.506, 10.738], [5.762, 9.239, 5.884], [9.775, 8.716, 9.207], [6.144, 6.595, 12.692], [7.527, 3.15, 18.743], [7.403, 9.983, 20.923], [3.985, 9.246, 23.088], [0.483, 5.365, 24.568], [2.232, 1.41, 24.191], [4.02, 8.048, 19.152], [7.48, 4.002, 23.098], [5.992, 5.8, 20.519], [2.233, 6.662, 24.196], [9.223, 5.412, 22.616], [7.485, 7.81, 24.623], [9.221, 0.161, 22.605], [0.483, 7.808, 24.618], [4.103, 9.462, 20.91], [0.482, 3.999, 23.093], [3.642, 1.367, 20.474], [1.331, 1.285, 14.93], [5.3, 0.549, 16.459], [5.736, 8.132, 22.807], [5.264, 9.818, 18.719], [2.232, 5.411, 22.612], [0.476, 4.204, 20.936], [0.249, 8.072, 18.944], [7.48, 2.557, 24.62], [7.482, 9.248, 23.088], [9.229, 2.886, 22.804], [9.157, 5.599, 20.487], [9.232, 8.132, 22.804], [0.482, 9.247, 23.089], [7.477, 0.115, 24.562], [0.394, 9.378, 21.012], [7.355, 6.77, 17.694], [0.554, 6.646, 20.375], [9.228, 1.411, 24.19], [5.731, 2.885, 22.806], [2.157, 10.419, 20.553], [5.734, 5.414, 22.614], [7.145, 0.915, 18.663], [2.775, 6.457, 18.63], [3.957, 9.557, 15.591], [9.981, 10.246, 13.892], [3.984, 0.112, 24.561], [2.234, 2.882, 22.801], [0.483, 2.555, 24.613], [9.274, 0.176, 20.418], [5.73, 0.162, 22.602], [3.983, 7.806, 24.618], [7.569, 6.738, 21.05], [2.233, 8.132, 22.804], [0.549, 1.962, 17.51], [5.734, 6.661, 24.201], [5.53, 2.499, 19.368], [0.293, 2.975, 19.295], [5.73, 1.408, 24.191], [8.447, 5.734, 13.223], [4.099, 4.254, 20.941], [0.474, 0.114, 24.561], [5.659, 0.374, 20.381], [0.774, 1.289, 20.26], [2.342, 5.575, 20.358], [4.024, 8.075, 17.069], [9.318, 4.299, 18.814], [8.971, 2.062, 19.793], [7.479, 5.365, 24.578], [9.231, 6.662, 24.2], [3.979, 2.554, 24.62], [3.983, 3.998, 23.095], [2.23, 0.159, 22.608], [9.085, 7.613, 16.54], [3.982, 5.364, 24.57], [8.936, 6.918, 18.89], [8.116, 8.284, 14.422], [5.457, 8.34, 14.648], [2.429, 7.197, 16.512], [7.024, 6.134, 15.596], [2.137, 9.058, 19.106], [6.682, 5.023, 18.556], [7.887, 0.341, 16.049], [4.275, 10.452, 13.789], [2.355, 8.491, 15.259], [5.268, 9.2, 13.128], [7.462, 4.171, 20.868], [8.775, 9.07, 15.921], [5.918, 7.3, 18.997], [2.662, 5.834, 15.755], [7.668, 2.838, 16.727], [0.843, 7.319, 17.237], [4.041, 6.732, 20.754], [7.271, 6.768, 14.072], [2.394, 3.651, 19.152], [3.883, 2.944, 19.797], [10.409, 9.898, 16.38], [7.139, 8.8, 17.034], [4.391, 8.27, 11.911], [9.507, 9.61, 18.821], [6.455, 10.421, 17.45], [0.207, 8.772, 13.129], [1.094, 0.675, 16.552]]}, "structure_after_r2SCAN": {"cell_angstrom": [10.5, 10.5, 30.0], "elements": "O O Si O O O O Si O O O Si O O O Si O Si Si O O O O O O O Si O Si Si O O O Si O O Si O Si O Si O O O O Si O O Si O Si O O O O Si O O Si O O Si Si O O Si Si O Si Si O O O Hf O Hf O Hf Hf Hf Hf Hf O O O O O Hf O O O O O O O Hf O Hf O Hf O Hf O O Hf O Hf O Hf O O O Hf O O O O Hf O O O O O Hf O Hf Hf O O O Hf O Hf O O O O Hf O Hf O O O O O O V O O O O O O Ge O V O O O O O V O Ge O O O O V V V", "tags": "011101100111100111110100110110010101000001100110000011000111101100001101111222121222221211121211222122211122121111222122121211211211111122222121111111111111111111111111111", "positions_angstrom": [[8.967, 6.445, 8.42], [9.593, 1.878, 14.771], [1.25, 3.217, 12.067], [5.217, 6.603, 10.026], [9.405, 0.626, 8.306], [9.532, 8.146, 12.024], [9.096, 4.938, 10.541], [9.169, 3.607, 6.551], [5.308, 5.463, 5.593], [5.375, 3.397, 13.19], [7.143, 9.421, 12.63], [8.212, 8.989, 11.528], [2.901, -0.52, 16.77], [7.286, 8.563, 8.184], [1.901, 3.538, 7.833], [0.222, 1.113, 13.923], [8.669, 10.357, 10.772], [2.0, 4.324, 9.226], [9.823, 10.275, 9.615], [2.828, 9.365, 9.837], [4.008, 9.13, 7.673], [3.523, 4.82, 9.365], [6.119, 5.39, 8.025], [0.86, 5.498, 9.094], [3.217, 0.794, 11.43], [7.08, 1.669, 14.222], [3.455, 10.267, 8.668], [7.877, 3.204, 12.193], [2.1, 10.178, 11.016], [6.698, 5.622, 6.473], [3.082, 10.198, 5.511], [0.716, 0.203, 10.319], [2.336, 0.606, 7.845], [8.156, 1.46, 15.448], [7.866, 4.524, 6.126], [0.725, 1.742, 12.535], [9.377, 0.523, 6.679], [7.292, 7.122, 6.118], [1.704, 3.716, 6.231], [3.676, 7.601, 5.378], [1.979, 0.696, 6.25], [1.821, 9.171, 12.247], [0.632, 7.557, 14.137], [3.804, 6.419, 7.557], [4.608, 0.813, 9.191], [4.111, 3.856, 12.268], [5.94, 1.293, 11.713], [8.884, 2.026, 6.227], [8.414, 7.812, 9.095], [9.402, 3.874, 8.136], [4.685, 5.792, 8.748], [0.396, 0.261, 6.102], [1.53, 3.37, 10.468], [2.635, 3.499, 12.846], [2.661, 4.949, 5.668], [9.754, 5.168, 9.041], [0.123, 4.007, 5.869], [10.5, 4.133, 12.513], [6.599, 2.367, 12.826], [4.063, 5.45, 12.057], [7.66, 7.846, 10.517], [7.172, 8.71, 6.55], [8.96, 4.443, 12.094], [4.346, 3.031, 10.865], [8.358, 9.813, 6.181], [4.127, 9.036, 6.056], [3.829, 6.07, 5.974], [2.122, 2.226, 5.674], [5.096, 6.621, 11.639], [4.583, 1.434, 10.762], [5.762, 9.239, 5.884], [9.79, 8.708, 9.167], [6.412, 6.366, 12.553], [8.11, 2.496, 18.833], [8.049, 9.293, 20.938], [4.631, 8.522, 23.139], [1.13, 4.64, 24.618], [2.878, 0.685, 24.242], [4.663, 7.377, 19.244], [8.127, 3.278, 23.149], [6.63, 5.127, 20.602], [2.88, 5.937, 24.247], [9.87, 4.688, 22.667], [8.132, 7.085, 24.673], [9.867, -0.563, 22.655], [1.129, 7.083, 24.669], [4.729, 8.765, 20.977], [1.129, 3.274, 23.144], [4.257, 0.662, 20.49], [1.551, 0.907, 14.861], [5.616, -0.114, 16.638], [6.382, 7.407, 22.858], [5.868, 9.144, 18.799], [2.878, 4.687, 22.663], [1.115, 3.5, 20.989], [0.891, 7.378, 18.99], [8.127, 1.832, 24.671], [8.129, 8.524, 23.139], [9.876, 2.161, 22.855], [9.795, 4.927, 20.536], [9.878, 7.407, 22.855], [1.128, 8.522, 23.14], [8.124, -0.61, 24.613], [1.027, 8.661, 21.049], [7.927, 6.137, 17.775], [1.188, 5.945, 20.422], [9.875, 0.687, 24.241], [6.377, 2.161, 22.857], [2.781, 9.715, 20.604], [6.38, 4.689, 22.665], [7.71, 0.28, 18.681], [3.412, 5.77, 18.702], [4.299, 8.818, 15.75], [10.117, 10.136, 13.652], [4.631, -0.612, 24.612], [2.881, 2.158, 22.852], [1.129, 1.831, 24.664], [9.919, -0.533, 20.444], [6.376, -0.562, 22.653], [4.63, 7.082, 24.669], [8.217, 6.045, 21.125], [2.879, 7.408, 22.855], [0.995, 1.338, 17.516], [6.381, 5.936, 24.251], [6.142, 1.857, 19.457], [0.891, 2.285, 19.358], [6.377, 0.683, 24.242], [8.538, 5.497, 13.291], [4.7, 3.541, 21.008], [1.121, -0.61, 24.612], [6.294, -0.321, 20.43], [1.404, 0.582, 20.271], [2.967, 4.866, 20.434], [4.645, 7.367, 17.167], [9.926, 3.617, 18.883], [9.58, 1.356, 19.834], [8.126, 4.641, 24.629], [9.878, 5.938, 24.251], [4.626, 1.83, 24.671], [4.629, 3.274, 23.146], [2.876, -0.565, 22.659], [9.604, 6.943, 16.487], [4.629, 4.64, 24.621], [9.546, 6.265, 18.924], [8.451, 7.937, 14.495], [5.912, 7.822, 14.568], [3.064, 6.295, 16.693], [7.238, 5.78, 15.64], [2.785, 8.382, 19.132], [7.303, 4.398, 18.638], [8.158, -0.129, 15.973], [4.535, 9.973, 14.086], [3.013, 7.44, 15.308], [5.57, 8.942, 13.197], [8.09, 3.483, 20.916], [9.173, 8.426, 16.002], [6.568, 6.665, 19.119], [3.294, 4.86, 16.073], [7.978, 2.31, 16.809], [1.435, 6.57, 17.293], [4.657, 6.03, 20.827], [7.357, 6.52, 14.152], [3.005, 2.963, 19.191], [4.483, 2.253, 19.841], [10.688, 9.426, 16.202], [7.702, 8.227, 17.147], [4.632, 8.144, 11.965], [10.206, 8.959, 18.809], [6.957, 9.874, 17.436], [0.343, 8.65, 13.04], [1.408, 0.141, 16.417]]}, "run_times": ["melt and quench of 2 cells with the learned potential PET-MAD, 64 runs (171 atoms): 2,425 to 5,981 s each on 4 vCPUs (AMD EPYC, Intel Xeon).", "r²SCAN relaxation, 128 runs (171 atoms): 120 to 1,253 s each on 16 vCPUs (AMD EPYC, Intel Xeon).", "HSE06 single point, 4 runs (171 atoms): 640 to 1,909 s each on 16 vCPUs (AMD EPYC, Intel Xeon)."]}